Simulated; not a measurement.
{"formula": "LaCu0.5Pd1.5Si2", "space_group": "I4/mmm", "property": "random alloy", "of": {"alloy": "La(Cu1-xPdx)2Si2", "x": 0.75}, "method": {"name": "r²SCAN on a special quasirandom cell of 60 atoms, at 0 K and without the entropy of mixing", "program": "The DFT code, and icet 4.0 for the arrangement", "known_error": "We have no test on such alloys, and in our tests on eight alloys of two metals, the mixing energy missed the measured or fitted one by 17 meV per atom on average, and by 48 in Cu–Au."}, "notes": ["Neither end member was found to have moments, and the cell was calculated without spin.", "The distances are means over each shared site's 4 nearest atoms.", "The formation energy is relative to double hcp La, fcc Cu, fcc Pd (ferromagnetic in r²SCAN, unlike the real metal; the moments lower that metal by about 10 meV per Pd atom) and diamond Si."], "values": {"mixing_energy_meV_per_atom": -2.5, "interaction_parameter_eV_per_shared_site": -0.034, "formation_energy_eV_per_atom": -0.875, "density_g_per_cm3": 7.13, "volume_Å3_per_atom": 18.01, "volume_above_vegards_law_percent": 0.2, "mean_nearest_neighbour_distances_Å": {"Cu–Si": 2.46, "Pd–Si": 2.49}}, "structure": {"cell": {"a": 4.261, "c": 9.916}, "sites": [["La", "2a", 0, 0, 0], [{"Cu": 0.25, "Pd": 0.75}, "4d", 0, 0.5, 0.25], ["Si", "4e", 0, 0, 0.3781]], "relaxed_in": "r²SCAN", "starting_structure": "one between the relaxed LaCu2Si2 and LaPd2Si2, both begun in the structure of LaCu2Si2, which is a calculated one from the Materials Project"}, "ground_state": {"method": "r²SCAN", "program": "dft", "energy_above_hull_meV_per_atom": 0}, "notes_on_the_results": {"notes": ["The mixing energy takes the end members on the cell's own k-points, and would be −2.3 meV per atom with them on their usual meshes. In our tests on small cells of metals, the k-points left errors of up to 4 meV per atom in the mixing energy.", "The structure is the supercell's average, in LaCu2Si2's symmetry, and the atoms lie up to 0.06 Å from its sites. A learned potential took the relaxation's first steps, and DFT finished it."]}, "run_times": {"this_property": ["The learned potential PET-MAD, first guess at the structure, which DFT may not use, 2 runs (5 atoms): 11 to 13 s each on 4 vCPUs (AMD EPYC).", "r²SCAN single point, 5 runs (5 atoms): from 4 s (400 k-points, light settings) to 6 s (1,125 k-points) on 4 vCPUs (AMD EPYC), summing to 25 s.", "r²SCAN relaxation (5 atoms, 512 k-points, 5 steps): 9 s on 4 vCPUs (AMD EPYC).", "r²SCAN single point with band energies (5 atoms, 512 k-points, bands at 284 k-points): 11 s on 4 vCPUs (AMD EPYC).", "r²SCAN single point, 7 runs (5 atoms): from 8 s (400 k-points, spin-polarised, light settings) to 50 s (1,200 k-points) on 4 vCPUs (Intel Xeon), summing to 2.6 min.", "r²SCAN single point (60 atoms, 100 k-points): 5.0 min on 16 vCPUs (Intel Xeon).", "r²SCAN relaxation, 2 runs (5 atoms): 17 s (972 k-points, 4 steps) and 18 s (400 k-points, 6 steps) on 4 vCPUs (Intel Xeon).", "r²SCAN relaxation (60 atoms, 48 k-points, 4 steps): 13 min on 16 vCPUs (Intel Xeon).", "r²SCAN single point with band energies (5 atoms, 512 k-points, bands at 210 k-points): 26 s on 4 vCPUs (Intel Xeon).", "The learned potential PET-MAD, relaxations of the shaken end members, with the choice of their supercell (60 atoms): 23 s on 4 vCPUs (Intel Xeon).", "icet and the learned potential PET-MAD, search for a special quasirandom structure, and its relaxation to start DFT from (60 atoms): 28 s on 4 vCPUs (Intel Xeon).", "Together these used 5.1 vCPU-hours.", "Its runs, timed or not, include those on its pure end members."]}}